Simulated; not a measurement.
{"formula": "Tl2Hg3Te4", "space_group": "C2/c", "property": "relaxed structure and ground state", "method": {"name": "OFR2", "program": "VASP 6.6.1", "in_general": "The crystal is relaxed with density functional theory in VASP, a plane-wave PAW code, using OFR2, a meta-GGA functional that takes the density's Laplacian in place of the orbitals' kinetic energy, with spin. DFT starts from a learned potential's guess (PET-MAD or PET-OMat) where that lies near the starting structure, and from the starting structure too where the guess goes far. A few collinear magnetic orders are tried wherever a moment survives, and the relaxation keeps the starting symmetry unless such an order lowers it. All this is at 0 K, for perfectly ordered crystals, without zero-point energy, spin–orbit coupling, a Hubbard U or long-range dispersion forces. VASP gives the energies, forces and stresses, and our own optimiser moves the atoms and the cell, with the stress corrected for the finite cutoff. In our tests 14 of 17 magnets with up to four atoms gave a result, for 4 to 38 core-hours each, and most larger ones hadn't after three hours on 16 CPUs. Its stress missed its energy's slope by enough to move the volumes of elemental H, Mn and Fe by 4 to 5%, and its forces on Zr were noisy by up to 0.08 eV/Å. Two elements that it doesn't take here converged in it to energies that seem too low by over 0.1 eV per atom, and a compound could do the same.", "caveats": ["Spin–orbit coupling, which is left out, may narrow or close this gap. In our tests on 202 insulators with thallium, pooled over methods from PBE and r²SCAN to hybrids and G₀W₀, it took 0.15 eV off the gap in the median, and up to 1.0.", "In our tests this functional took one or more elements, which it isn't run on, to energies that seem too low by over 0.1 eV per atom. A compound could do the same."]}, "structure": {"cell": {"a": 12.725, "b": 7.403, "c": 13.818, "beta": 117.7}, "sites": [["Tl", "8f", 0.1587, 0.0874, 0.0442], ["Hg", "4e", 0, 0.1394, 0.25], ["Hg", "8f", 0.0582, 0.3749, 0.6499], ["Te", "8f", 0.1062, 0.365, 0.4373], ["Te", "8f", 0.1872, 0.0954, 0.7697]], "relaxed_in": "OFR2", "starting_structure": "a measured one from the Crystallography Open Database", "before_relaxation": {"space_group": "C2/c", "cell": {"a": 12.648, "b": 7.357, "c": 13.701, "beta": 117.48}, "sites": [["Tl", "8f", 0.1516, 0.0912, 0.0383], ["Hg", "4e", 0, 0.1381, 0.25], ["Hg", "8f", 0.0692, 0.3858, 0.6519], ["Te", "8f", 0.1053, 0.3702, 0.4337], ["Te", "8f", 0.185, 0.0987, 0.7702]]}}, "values": {"volume_Å3_per_atom": 32.02, "density_g_per_cm3": 8.77, "formation_energy_eV_per_atom": -0.218, "band_gap_eV": 0.77, "least_direct_gap_eV": 0.77, "magnetic_order": "none"}, "measured": ["Measured at an unlisted temperature: a = 12.648 Å, b = 7.357 Å, c = 13.701 Å and β = 117.48° (Johnsen et al., Chemistry of Materials, 2011; COD 4000819). The relaxed volume is 1.9% larger. In the measured cell, the relaxed fractional coordinates put every atom within 0.16 Å of its measured place."], "notes_on_the_results": {"notes": ["Relaxed Tl₂Hg₃Te₄: space group C2/c, 18 atoms in the primitive cell, 32.02 Å³ per atom, 8.77 g/cm³", "Neighbours: Tl has 4 Te at 3.26 to 3.60 Å and 1 Hg at 3.53 Å [TlTe₄, all to one side, with angles of 64 to 154°; 2 more Te at 3.97 to 4.06 Å]. Hg1 has 4 Te (2 at 2.84 and 2 at 2.86 Å) [HgTe₄ tetrahedron, angles 104 to 118°]. Hg2 has 4 Te (2 at 2.68, 1 at 3.27 and 1 at 3.32 Å, the nearest two 163° apart) and 1 Tl at 3.53 Å [HgTe₄, with angles of 76 to 163°]. Te1 has 3 Hg (1 at 2.68, 1 at 2.84 and 1 at 3.27 Å, the nearest two 94° apart) and 2 Tl at 3.32 and 3.60 Å. Te2 has 3 Hg (1 at 2.68, 1 at 2.86 and 1 at 3.32 Å, the nearest two 100° apart) and 2 Tl at 3.26 and 3.36 Å. The shortest Hg–Hg distance is 3.70 Å and Tl–Tl 3.86 Å.", "DFT ends in this structure both from the starting structure and from a learned potential's guess.", "Formation energy: −0.218 eV per atom, from hcp Tl (space group P6_3/mmc), solid Hg (space group R-3m) and trigonal Te (space group P3_121).", "Magnetism: no moments survive from a start with parallel spins.", "Band gap (OFR2): 0.77 eV, direct, at Γ. Spin–orbit coupling, which is left out, may narrow or close this gap. In our tests on 202 insulators with thallium, pooled over methods from PBE and r²SCAN to hybrids and G₀W₀, it took 0.15 eV off the gap in the median, and up to 1.0."]}, "run_times": {"this_calculation": ["VASP, OFR2 single point, 4 runs (18 atoms): from 4.4 min (15 k-points, spin-polarised, light settings) to 16 min (4×4×4 k-mesh) on 16 vCPUs, summing to 33 min.", "The learned potential PET-OMat, finite-difference Hessian to precondition DFT's relaxation, 3 runs (18 atoms): 10 to 12 s each on 4 vCPUs (AMD EPYC), summing to 34 s.", "VASP, OFR2 relaxation, 2 runs (18 atoms, 15 k-points, 6 steps): 24 to 35 min each on 16 vCPUs (AMD EPYC).", "VASP, OFR2 relaxation (18 atoms, 48 k-points, 3 steps): 9.1 min on 32 vCPUs (Intel Xeon).", "VASP, OFR2 single point with band energies (18 atoms, 48 k-points, bands at 119 k-points): 49 min on 16 vCPUs (AMD EPYC).", "Together these used 42 vCPU-hours."]}}